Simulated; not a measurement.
{"formula": "BiTeO4", "space_group": "Cc", "property": "elastic stiffness", "method": {"name": "r²SCAN, from the stresses under strains of about 1% with the atoms relaxed, at 0 K", "program": "dft", "known_error": "In our tests of r²SCAN on semiconductors and insulators without moments, the bulk modulus was typically 6% from the measured one (167 crystals), and the shear modulus 4%, mostly too high (57)."}, "notes": ["The constants are the independent ones, in Voigt's notation, with x along a and y in the plane of a and b.", "The first three moduli are a polycrystal's, as Hill's means of Reuss's and Voigt's bounds, and they give the sound speeds and the Debye temperature. The hydrostatic bulk modulus is a single crystal's, in the limit of zero pressure. The minimum conductivity is Cahill's estimate of what vibrations alone would carry in the same solid fully disordered, at high temperature, and isn't the crystal's.", "An elastically stable crystal can still have unstable vibrations.", "The values leave out spin–orbit coupling.", "The remaining notes are on the crystal's structure and ground state.", "With spin–orbit coupling a gap in r²SCAN is usually too narrow, so it needn't be nearer the real one than the gap without."], "values": {"bulk_modulus_GPa": 80.9, "shear_modulus_GPa": 39.9, "young_modulus_GPa": 103, "poisson_ratio": 0.29, "elastically_stable": true, "elastic_constants_GPa": {"C11": 146, "C12": 33.8, "C13": 80.9, "C22": 110, "C23": 64.1, "C33": 140, "C44": 43.5, "C55": 49.7, "C66": 44.1, "C15": -0.6, "C25": -1.5, "C35": 12.0, "C46": -0.2}, "density_g_per_cm3": 7.9, "hydrostatic_bulk_modulus_GPa": 78.1, "bulk_modulus_bounds_GPa": [78.1, 83.6], "shear_modulus_bounds_GPa": [37.8, 41.9], "universal_anisotropy_index": 0.6, "bulk_over_shear_modulus": 2.03, "young_moduli_along_x_y_z_GPa": [97.6, 79.0, 71.1], "linear_compressibilities_along_x_y_z_per_TPa": [4.47, 6.92, 1.4], "longitudinal_sound_speed_km_per_s": 4.12, "transverse_sound_speed_km_per_s": 2.25, "mean_sound_speed_km_per_s": 2.5, "debye_temperature_K": 309, "minimum_lattice_thermal_conductivity_W_per_m_K": 0.82}, "structure": {"cell": {"a": 12.84, "b": 5.606, "c": 10.297, "beta": 114.69}, "sites": [["Bi", "4a", 0, 0.0352, 0], ["Bi", "4a", 0.2248, 0.4554, 0.5849], ["Te", "4a", 0.0027, 0.4919, 0.239], ["Te", "4a", 0.2727, 0.0803, 0.8569], ["O", "4a", 0.0747, 0.2796, 0.4003], ["O", "4a", 0.1034, 0.2648, 0.8593], ["O", "4a", 0.1056, 0.3786, 0.16], ["O", "4a", 0.1845, 0.101, 0.6517], ["O", "4a", 0.3165, 0.3961, 0.8394], ["O", "4a", 0.3933, 0.0912, 0.3226], ["O", "4a", 0.4032, 0.2546, 0.626], ["O", "4a", 0.4291, 0.2161, 0.0873]], "relaxed_in": "r²SCAN", "starting_structure": "a calculated one from the Materials Project"}, "ground_state": {"method": "r²SCAN", "program": "dft", "energy_above_hull_meV_per_atom": 0, "magnetic_order": "none"}, "notes_on_the_results": {"notes": ["The remaining notes are on the crystal's structure and ground state.", "Without spin–orbit coupling, a wide gap in r²SCAN of an oxide of Bi is typically within about 10% of the measured edge of absorption."]}, "run_times": {"this_property": ["r²SCAN relaxation in a fixed cell for the elastic constants, 8 runs (24 atoms, 60 k-points): from 1.8 min (8 steps) to 5.0 min (7 steps) on 4 vCPUs, summing to 26 min.", "r²SCAN relaxation in a fixed cell for the elastic constants (24 atoms, 60 k-points, 3 steps): 17 s on 16 vCPUs (AMD EPYC).", "Together these used 1.8 vCPU-hours."]}}